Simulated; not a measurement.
{"formula": "Ba3GeO", "space_group": "Pnma", "property": "phonon spectrum", "method": {"name": "harmonic phonons by finite displacements in r²SCAN+rVV10", "program": "The DFT code for the forces and phonopy 4.13 for the interpolation, with our own scripts for the force constants and sums", "known_error": "In our tests of r²SCAN on insulators without moments, the highest optical frequency at Γ, without any longitudinal shift, was typically 1.3% from the measured one (91 crystals) and the entropy at 298 K 1.2% (62), with nine in ten within about 6 and 4%, but one soft polar mode was 30% too low."}, "notes": ["The force constants are from frozen waves at 8 distinct wavevectors, on a superlattice that is at least 15 Å across.", "The LO–TO splitting is from Born charges and ε∞ found by perturbation theory with r²SCAN.", "The sums over the modes are given whether or not the crystal survives to each temperature, and leave out anharmonicity and thermal expansion.", "An instability between the calculated wavevectors could be missed, as could a weak one to a uniform strain.", "The Debye temperature is that of a Debye spectrum with the same mean frequency, and can lie far from the usual one, which rests on the sound waves.", "The dispersion's lines are in the reciprocal axes of the conventional cell, and run from Γ up to the wave that doubles the primitive cell. A point with * is interpolated, which is least sure for the lowest branches, and can make a real mode imaginary. At ζ = 0 the longitudinal modes have their shift for that direction.", "Wavevectors q are in the reciprocal axes of the conventional cell."], "caution": "The crystal's structure or ground state is in some doubt; see the notes after the results.", "structure": {"cell": {"a": 7.58, "b": 10.705, "c": 7.511}, "sites": [["Ba", "4c", 0.0148, 0.25, 0.073], ["Ba", "8d", 0.217, 0.0379, 0.7162], ["Ge", "4c", 0.4706, 0.25, 0.9902], ["O", "4a", 0, 0, 0]], "relaxed_in": "r²SCAN+rVV10", "starting_structure": "a calculated one from the Materials Project"}, "values": {"has_imaginary_modes": false, "highest_frequency_cm-1": 306, "optical_frequencies_at_gamma_cm-1": [32, 34, 35, 36, 43, 46, 51, 52, 53, 60, 62, 63, 63, 64, 67, 68, 70, 73, 77, 84, 90, 90, 90, 91, 91, 92, 93, 98, 99, 99, 100, 104, 106, 109, 112, 112, 115, 120, 124, 126, 129, 129, 142, 144, 157, 179, 188, 189, 191, 195, 196, 284, 287, 289, 293, 298, 306], "frequencies_at_zone_boundary_cm-1": {"q = (0, 1/2, 0)": [28, 28, 29, 29, 35, 35, 40, 40, 49, 49, 51, 51, 55, 55, 56, 56, 64, 64, 69, 69, 78, 78, 87, 87, 89, 89, 93, 93, 96, 96, 101, 101, 103, 103, 107, 107, 108, 108, 118, 118, 125, 125, 127, 127, 135, 135, 149, 149, 191, 191, 191, 191, 249, 249, 259, 259, 289, 289, 304, 304], "q = (0, 1/2, 1/2)": [31, 31, 34, 34, 40, 40, 41, 41, 43, 43, 44, 44, 67, 67, 70, 70, 71, 71, 75, 75, 78, 78, 78, 78, 87, 87, 88, 88, 91, 91, 97, 97, 102, 102, 104, 104, 114, 114, 117, 117, 130, 130, 131, 131, 138, 138, 139, 139, 241, 241, 245, 245, 249, 249, 249, 249, 260, 260, 267, 267], "q = (1/2, 1/2, 0)": [31, 31, 31, 31, 37, 37, 37, 37, 52, 52, 52, 52, 69, 69, 69, 69, 70, 70, 70, 70, 82, 82, 82, 82, 91, 91, 91, 91, 96, 96, 96, 96, 106, 106, 106, 106, 117, 117, 117, 117, 125, 125, 125, 125, 135, 135, 135, 135, 242, 242, 242, 242, 251, 251, 251, 251, 263, 263, 263, 263], "q = (0, 0, 1/2)": [31, 31, 39, 39, 40, 40, 42, 42, 43, 43, 53, 53, 57, 57, 60, 60, 64, 64, 77, 77, 78, 78, 83, 83, 86, 86, 90, 90, 93, 93, 98, 98, 103, 103, 108, 108, 111, 111, 119, 119, 126, 126, 129, 129, 141, 141, 141, 141, 188, 188, 244, 244, 250, 250, 256, 256, 266, 266, 287, 287], "q = (1/2, 0, 1/2)": [32, 32, 36, 36, 39, 39, 54, 54, 54, 54, 57, 57, 58, 58, 62, 62, 70, 70, 71, 71, 75, 75, 84, 84, 91, 91, 96, 96, 96, 96, 99, 99, 104, 104, 107, 107, 112, 112, 116, 116, 118, 118, 130, 130, 141, 141, 146, 146, 186, 186, 194, 194, 201, 201, 282, 282, 289, 289, 306, 306], "q = (1/2, 0, 0)": [34, 34, 37, 37, 40, 40, 42, 42, 48, 48, 53, 53, 56, 56, 62, 62, 68, 68, 77, 77, 80, 80, 83, 83, 91, 91, 92, 92, 99, 99, 101, 101, 104, 104, 109, 109, 114, 114, 117, 117, 123, 123, 127, 127, 133, 133, 140, 140, 187, 187, 250, 250, 252, 252, 254, 254, 262, 262, 288, 288], "q = (1/2, 1/2, 1/2)": [41, 41, 41, 41, 42, 42, 42, 42, 52, 52, 52, 52, 60, 60, 60, 60, 69, 69, 69, 69, 84, 84, 84, 84, 94, 94, 94, 94, 95, 95, 95, 95, 108, 108, 108, 108, 115, 115, 115, 115, 123, 123, 123, 123, 142, 142, 142, 142, 196, 196, 196, 196, 244, 244, 244, 244, 295, 295, 295, 295]}, "dispersion_cm-1": {"(ζ, 0, 0)": {"ζ = 0": [0, 0, 0, 32, 34, 35, 36, 43, 46, 51, 52, 53, 60, 62, 63, 63, 64, 67, 67, 73, 74, 77, 85, 90, 90, 91, 91, 92, 93, 98, 99, 99, 100, 104, 106, 109, 109, 112, 114, 115, 120, 124, 126, 129, 131, 142, 144, 157, 179, 189, 191, 195, 196, 224, 284, 289, 291, 293, 298, 306], "ζ = 1/4*": [21, 23, 33, 35, 35, 35, 37, 49, 50, 52, 53, 54, 55, 58, 59, 62, 62, 65, 69, 73, 74, 83, 87, 89, 90, 92, 93, 95, 96, 97, 98, 99, 100, 105, 112, 112, 113, 113, 114, 115, 117, 124, 126, 128, 132, 136, 140, 152, 183, 191, 209, 213, 217, 236, 278, 282, 284, 286, 288, 296], "ζ = 1/2": [34, 34, 37, 37, 40, 40, 42, 42, 48, 48, 53, 53, 56, 56, 62, 62, 68, 68, 77, 77, 80, 80, 83, 83, 91, 91, 92, 92, 99, 99, 101, 101, 104, 104, 109, 109, 114, 114, 117, 117, 123, 123, 127, 127, 133, 133, 140, 140, 187, 187, 250, 250, 252, 252, 254, 254, 262, 262, 288, 288]}, "(0, ζ, 0)": {"ζ = 0": [0, 0, 0, 32, 34, 35, 36, 44, 46, 51, 52, 53, 60, 62, 63, 63, 64, 67, 67, 70, 73, 77, 84, 90, 90, 91, 91, 92, 93, 98, 99, 99, 100, 101, 106, 109, 109, 112, 112, 120, 121, 124, 126, 129, 129, 142, 144, 157, 188, 189, 191, 193, 195, 218, 284, 287, 289, 293, 305, 306], "ζ = 1/4*": [15, 16, 28, 32, 33, 35, 36, 41, 48, 50, 51, 53, 55, 56, 58, 61, 68, 69, 71, 71, 72, 80, 80, 87, 91, 91, 92, 92, 95, 96, 99, 100, 104, 104, 105, 106, 109, 111, 114, 120, 124, 124, 128, 128, 129, 140, 144, 155, 189, 190, 192, 193, 212, 231, 278, 280, 287, 292, 304, 305], "ζ = 1/2": [28, 28, 29, 29, 35, 35, 40, 40, 49, 49, 51, 51, 55, 55, 56, 56, 64, 64, 69, 69, 78, 78, 87, 87, 89, 89, 93, 93, 96, 96, 101, 101, 103, 103, 107, 107, 108, 108, 118, 118, 125, 125, 127, 127, 135, 135, 149, 149, 191, 191, 191, 191, 249, 249, 259, 259, 289, 289, 304, 304]}, "(0, 0, ζ)": {"ζ = 0": [0, 0, 0, 32, 34, 35, 36, 43, 46, 51, 52, 53, 62, 63, 63, 63, 64, 67, 67, 70, 73, 77, 84, 90, 90, 90, 91, 91, 92, 93, 98, 99, 100, 104, 106, 108, 112, 112, 112, 115, 120, 124, 126, 129, 136, 142, 144, 157, 179, 188, 191, 195, 196, 222, 287, 287, 292, 293, 298, 306], "ζ = 1/4*": [21, 22, 33, 35, 38, 38, 44, 46, 46, 48, 50, 51, 52, 55, 60, 62, 64, 68, 69, 70, 73, 82, 84, 85, 85, 89, 94, 95, 95, 95, 97, 100, 101, 103, 107, 109, 110, 112, 116, 118, 120, 124, 128, 129, 136, 137, 143, 152, 183, 191, 207, 213, 216, 235, 276, 281, 285, 287, 289, 295], "ζ = 1/2": [31, 31, 39, 39, 40, 40, 42, 42, 43, 43, 53, 53, 57, 57, 60, 60, 64, 64, 77, 77, 78, 78, 83, 83, 86, 86, 90, 90, 93, 93, 98, 98, 103, 103, 108, 108, 111, 111, 119, 119, 126, 126, 129, 129, 141, 141, 141, 141, 188, 188, 244, 244, 250, 250, 256, 256, 266, 266, 287, 287]}}, "density_of_states": {"bin_width_cm-1": 20, "percent_of_modes": [0, 9, 15, 12, 17, 15, 9, 3, 0, 3, 3, 3, 2, 4, 5, 0]}, "mean_frequency_cm-1": 117, "mean_frequency_by_element_cm-1": {"Ba": 80, "Ge": 102, "O": 243}, "debye_temperature_of_the_mean_frequency_K": 224, "widest_gap_cm-1": 22, "branch_groups": [{"branches": 48, "range_cm-1": [0, 157], "kinetic_energy_percent": {"Ba": 74, "Ge": 25}}, {"branches": 12, "range_cm-1": [179, 306], "kinetic_energy_percent": {"O": 97}}], "zero_point_energy_meV_per_atom": 21.7, "vibrational_free_energy_meV_per_atom": {"50 K": 20, "100 K": 13, "200 K": -17, "298 K": -57, "600 K": -226, "1000 K": -509}, "vibrational_entropy_J_per_K_mol_atoms": {"50 K": 8.7, "100 K": 20.0, "200 K": 34.9, "298 K": 44.4, "600 K": 61.5, "1000 K": 74.2}, "isochoric_heat_capacity_J_per_K_mol_atoms": {"50 K": 12.8, "100 K": 19.4, "200 K": 23.1, "298 K": 24.1, "600 K": 24.7, "1000 K": 24.9}, "isochoric_specific_heat_at_298_K_J_per_g_K": 0.24, "mean_on_site_force_constant_N_per_m": {"Ba": 61, "Ge": 49, "O": 58}, "rms_displacement_along_one_axis_at_298_K_Å": {"Ba": 0.126, "Ge": 0.127, "O": 0.114}, "rms_displacement_along_one_axis_at_0_K_Å": {"Ba": 0.044, "Ge": 0.051, "O": 0.069}, "rms_displacement_by_axis_at_298_K_Å": {"Ba": {"a": 0.13, "b": 0.124, "c": 0.125}, "Ge": {"a": 0.13, "b": 0.126, "c": 0.124}, "O": {"a": 0.112, "b": 0.114, "c": 0.114}}}, "ground_state": {"method": "r²SCAN+rVV10", "program": "dft", "energy_above_hull_meV_per_atom": 0, "magnetic_order": "none"}, "notes_on_the_results": {"notes": ["The optical frequencies at Γ are without the shift of the longitudinal modes, which takes none above the highest.", "The zone's boundary is listed only where a wave doubles the cell. The softest mode there has 86% of its kinetic energy on Ba and 12% on Ge, and moves the atoms mostly along c. Ba moves furthest.", "The remaining notes are on the crystal's structure and ground state.", "In r²SCAN+rVV10, a gap as narrow as this crystal's is often half the real one, or less."]}, "run_times": {"this_property": ["r²SCAN+rVV10 single point, 81 runs: from 19 s (20 atoms, 128 k-points) to 3.3 min (40 atoms, 64 k-points) on 16 vCPUs, summing to 1.7 h.", "r²SCAN DFPT permittivity and Born charges with their ground state (20 atoms, 72 k-points, 486-point k-mesh for the density and further k-points of its own for the field's response): 10 s on one H100 GPU.", "phonopy, phonon spectrum and thermal properties from given force constants (20 atoms): 3 s on 4 vCPUs (AMD EPYC).", "phonopy, phonon density of states from given force constants (20 atoms): 1 s on 4 vCPUs (Intel Xeon).", "phonopy, phonon dispersion from given force constants (20 atoms): 1 s on 4 vCPUs (Intel Xeon).", "Together these used 28 vCPU-hours and 10 s of an H100."]}}